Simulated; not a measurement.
{"formula": "K2NdP2S7", "space_group": "P2_1/c", "property": "surface energy and band edges", "of": {"face": "(1 0 -2)", "termination": "K, with S at 0.81 Å beneath it as cut"}, "method": {"name": "r²SCAN+rVV10 on a slab, with HSE06 for the band edges that are marked so", "program": "our DFT code", "known_error": "In our tests on ten faces, ionisation energies were on average 0.4 eV off in HSE06 and 0.8 in r²SCAN, and up to 1.1 and 1.7 too low (MgO), and seven faces' affinities 0.3 and 0.4 eV off on average, and up to 0.9 and 1.2; the surface energy is untested."}, "notes": ["The cut breaks 15.4 K–S (3.21 to 3.70 Å) bonds per nm², for the two new faces together.", "The band edges leave out the 4f levels of Nd, which may really lie in the gap and set the ionisation energy or the affinity.", "The slab is bare and stoichiometric. A learned potential (PET-OMat) chose its cut and starting positions, from which r²SCAN+rVV10 relaxed it, with its middle held. A reconstruction may have been missed.", "The remaining notes are on the crystal's structure and ground state.", "Nd is calculated as trivalent, with its 4f electrons held in the core, so their moment and levels are left out. Its PAW file is pslibrary's, regenerated with an added f projector that was set by agreement with VASP.", "The gap in r²SCAN+rVV10 is usually too narrow, but the 4f levels that are left out, above all Pr's and Tb's, can really lie inside a wide gap, and make the real one narrower still."], "caution": "Some of these results are doubtful; see the notes after them.", "structure": {"cell": {"a": 8.94, "b": 6.816, "c": 20.722, "beta": 107.63}, "sites": [["K", "4e", 0.1599, 0.0277, 0.3092], ["K", "4e", 0.2497, 0.5068, 0.4918], ["Nd", "4e", 0.339, 0.0295, 0.6506], ["P", "4e", 0.0411, 0.0081, 0.455], ["P", "4e", 0.4283, 0.5137, 0.3315], ["S", "4e", 0.041, 0.2396, 0.5991], ["S", "4e", 0.0688, 0.7439, 0.0986], ["S", "4e", 0.2111, 0.0112, 0.7622], ["S", "4e", 0.2745, 0.0302, 0.4936], ["S", "4e", 0.4131, 0.072, 0.2204], ["S", "4e", 0.4345, 0.7446, 0.394], ["S", "4e", 0.4803, 0.2273, 0.8918]], "relaxed_in": "r²SCAN+rVV10", "starting_structure": "a measured one from the Crystallography Open Database", "slab": {"atoms": 144, "thickness_A": 23.1, "surface_cell": {"a": 6.82, "b": 22.9, "gamma": 90.0}}}, "values": {"surface_energy_J_per_m2": 0.19, "ionisation_energy_eV": 5.25, "electron_affinity_eV": 2.67, "ionisation_energy_hse06_eV": 5.68, "electron_affinity_hse06_eV": 2.37, "gap_at_face_eV": 2.59, "tensile_surface_stress_averaged_over_directions_N_per_m": 0.3, "outer_atoms_move_out_from_slab_middle_A": {"K": -0.55}}, "ground_state": {"method": "r²SCAN+rVV10", "program": "our DFT code", "energy_above_hull_meV_per_atom": 0, "magnetic_order_without_4f_moments": "none"}, "notes_on_the_results": {"notes": ["Relaxing moves K atoms by up to 1.1 Å, so the values are of a face that has rearranged, and may no longer end as it was cut.", "The remaining notes are on the crystal's structure and ground state.", "Learned potentials relaxed some other structures of this formula and put them higher, and DFT didn't calculate them, so one may still be lower."]}, "run_times": {"this_property": ["The learned potential PET-OMat, first guess at the structure, which DFT may not use (48 atoms): 11 s on 4 vCPUs (AMD EPYC).", "The learned potential PET-OMat, screening and relaxations of candidate slabs, 4 runs: from 2.1 min (at most 128 atoms, 1 face) to 14 min (at most 128 atoms, 12 faces) on 16 vCPUs, summing to 23 min.", "Our DFT code, r²SCAN+rVV10 relaxation in a fixed cell, 12 runs (cell with vacuum): from 45 s (48 atoms, 6 k-points, 8 steps) to 14 min (144 atoms, 12 k-points, 8 steps) on 16 vCPUs (Intel Xeon), summing to 40 min.", "Our DFT code, r²SCAN+rVV10 single point, 20 runs: from 11 s (48 atoms, 18 k-points) to 6.4 min (144 atoms, 16 k-points, cell with vacuum) on 16 vCPUs, summing to 23 min.", "Our DFT code, r²SCAN+rVV10 single point with band energies, 5 runs: from 8 s (48 atoms, 9 k-points, bands at 1 k-point) to 6.1 min (144 atoms, 3 k-points, bands at 10 k-points, cell with vacuum) on 16 vCPUs (Intel Xeon), summing to 13 min.", "Our DFT code, HSE06 single point with band energies (48 atoms, 4 k-points, bands at 2 k-points): 3.9 min on 32 vCPUs (Intel Xeon).", "Our DFT code, HSE06 single point, 3 runs (96 atoms, cell with vacuum): from 1.7 h (2 k-points) to 3.4 h (3 k-points) on 32 vCPUs (Intel Xeon), summing to 7.1 h.", "Our DFT code, HSE06 single point, 2 runs (48 atoms, cell with vacuum): 21 min (4 k-points) and 28 min (9 k-points) on 16 vCPUs (Intel Xeon).", "Together these used 268 vCPU-hours.", "These runs were for 5 cuts of its faces together."]}}